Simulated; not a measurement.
{"formula": "Sr6HfO8", "space_group": "Fm-3m", "property": "pair of antisites", "of": {"defect": "Hf and Sr on each other's sites", "charge": 0}, "method": {"name": "r²SCAN supercell, relaxed in a fixed cell", "program": "dft", "known_error": "It wasn't checked against measurement; in our tests larger cells changed it by up to 0.52 eV, and may change it by more where the two atoms aren't neighbours or leave their sites."}, "notes": ["Two nearby atoms of unlike elements, from among Hf and Sr, were exchanged in a supercell of 60 atoms that repeats every 10.1 Å, and all atoms were relaxed in the fixed cell.", "Only the neutral defect was calculated, though in a crystal with a gap a charged one may cost less.", "The values leave out spin–orbit coupling.", "The remaining notes are on the crystal's structure and ground state.", "The gap in r²SCAN is typically 20 to 30% too narrow, by our tests."], "values": {"energy_to_exchange_two_nearby_atoms_eV": 2.45}, "structure": {"cell": {"a": 10.132}, "sites": [["Sr", "24d", 0, 0.25, 0.25], ["Hf", "4a", 0, 0, 0], ["O", "8c", 0.25, 0.25, 0.25], ["O", "24e", 0.2098, 0, 0]], "relaxed_in": "r²SCAN", "starting_structure": "a calculated one, made by putting other elements into a structure from the Materials Project or the Crystallography Open Database and relaxing it with the learned potential PET-OMat"}, "ground_state": {"method": "r²SCAN", "program": "dft", "energy_above_hull_meV_per_atom": 24, "magnetic_order": "none"}, "notes_on_the_results": {"notes": ["The pair is Hf–Sr (3.58 Å), whose exchange takes 2.45 eV.", "The mean distance to the atoms that were nearest to each site goes from 2.13 to 2.49 Å with Sr on Hf's site (6 O) and from 2.55 to 2.17 Å with Hf on Sr's site (6 O, which end at 2.02 to 2.29 Å). The distances that shorten by 0.4 Å or more, to under 3.6 Å, are 2 Hf–O from 2.57 to 2.02 Å, 4 O–O from 3.61 to 3.00 Å, 4 O–O from 3.61 to 3.16 Å and 2 O–O from 4.16 to 3.24 Å. In all, 2 O move by 0.7 Å.", "The crystal's gap in r²SCAN is 4.14 eV, and the swap leaves 2.0 electrons in it, about 0.5 eV above the valence band. Further filled levels lie up to about 0.2 eV above the valence band.", "A learned potential (PET-OMat) gave DFT its first guess, and found no other low minimum by pushing the atoms around this pair, leaving aside any in which it goes back."]}, "run_times": {"this_property": ["The learned potential PET-OMat, relaxations of a supercell with an antisite pair (60 atoms, 1 defect position): 40 s on 16 vCPUs (AMD EPYC).", "r²SCAN relaxation in a fixed cell, 2 runs (60 atoms, 2×2×2 k-mesh, 5 steps): 27 to 30 s each on 16 vCPUs (AMD EPYC).", "r²SCAN single point, 3 runs (60 atoms): from 33 s (2×2×2 k-mesh, spin-polarised) to 38 s (3×3×3 k-mesh) on 16 vCPUs (AMD EPYC), summing to 1.8 min.", "r²SCAN single point, 2 runs (15 atoms): 9 s (32 k-points) and 11 s (108 k-points) on 4 vCPUs (AMD EPYC).", "Together these used 55 vCPU-minutes.", "Its runs, timed or not, include those on the perfect crystal."]}}